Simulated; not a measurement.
{"formula": "Ba2PaPuO6", "space_group": "P2_1/c", "property": "magnetic ground state among collinear orders", "method": {"name": "r²SCAN+U (U = 1 eV on Pu)", "program": "dft", "known_error": "Our tests don't give its error for the magnetic order of a compound of Np or Pu, and it can choose the wrong order, or give one to a crystal that really has none."}, "notes": ["The moments are spins alone, and a site's is that within a sphere whose radius is about 0.4 of its atom's shortest bond.", "The values with spin–orbit coupling rest on a further run, with no atom moved and the spins started along c. All the others leave it out. A small change in an actinide's spin doesn't show that the coupling matters little.", "Few compounds of Pa have been made, so a missing competing phase is likelier than usual.", "The moments on plutonium are the spins alone, without the orbital moment, which opposes the spin and is usually as large or larger. The real moments on plutonium, and their order, may be quite different, or they may vanish. With five 5f electrons plutonium's real moment is about 1 μB at most, and with six it is zero, so a larger spin here doesn't mean a larger real moment.", "With spin–orbit coupling a gap in r²SCAN+U is usually too narrow, so it needn't be nearer the real one than the gap without."], "caution": "Some of these results are doubtful; see the notes after them.", "values": {"magnetic_order": "antiferromagnetic", "kind_of_order_is_decided_in_this_method": false, "net_moment_μB_per_formula_unit": 0.0, "site_moments_μB": {"Pu": [4.38, -4.38]}, "with_spin_orbit": {"sizes_of_spin_moments_μB": {"Pu": 4.22}}, "without_it_on_the_same_k_points": {"sizes_of_spin_moments_μB": {"Pu": 4.38}}, "list_of_orders": [{"order": "spins opposed in half of the Pu–Pu pairs at 6.27 Å", "energy_meV_per_magnetic_atom": -0.3}, {"order": "the ground state's order (spins opposed in 2/3 of the Pu–Pu pairs at 6.27 Å)", "energy_meV_per_magnetic_atom": -0.2}, {"order": "spins opposed in 1/3 of the Pu–Pu pairs at 6.27 Å", "energy_meV_per_magnetic_atom": 0.0}, {"order": "parallel spins", "energy_meV_per_magnetic_atom": 0}]}, "structure": {"cell": {"a": 6.269, "b": 6.268, "c": 10.858, "beta": 125.21}, "sites": [["Ba", "4e", 0.2414, 0.0254, 0.7506], ["Pa", "2a", 0, 0, 0], ["Pu", "2d", 0.5, 0, 0.5], ["O", "4e", 0.1629, 0.229, 0.4511], ["O", "4e", 0.2261, 0.7123, 0.4564], ["O", "4e", 0.3235, 0.0235, 0.2381]], "relaxed_in": "r²SCAN+U (U = 1 eV on Pu)", "starting_structure": "a guess, made by putting other elements into another crystal's structure, and relaxing or resizing it with learned potentials"}, "ground_state": {"method": "r²SCAN+U", "program": "dft", "energy_above_hull_meV_per_atom": 0}, "notes_on_the_results": {"notes": ["By their coarse meshes of k-points, the list's energies can be several meV off.", "The lowest orders that were compared lie within 1 meV per magnetic atom of each other, so in this method the crystal would order only below about 10 K, if at all, unless other pairs of spins couple more strongly.", "The magnetic order is undecided, since the lowest states are too close to rank with confidence. One of them has a net moment of 5.0 μB per formula unit, and the values are for another. Spins are opposed in 2/3 of the Pu–Pu pairs at 6.27 Å and in none at 8.87 Å. The spins form alternating (001) layers, 4.4 Å apart. With its spins parallel, the net moment is 5.00 μB per formula unit, which counts the spin outside the spheres too.", "This is the lowest state found from eight collinear starts. The list's distances and energies, per Pu, are from rougher runs with fewer k-points, on the structure relaxed from parallel spins. With the full k-points, and relaxed only where that promised a gain, this state lies 0.2 meV per Pu below parallel spins. Relaxing this order promised next to no gain, so its structure is the one to which the parallel start relaxed. The order that is lowest in the list has no final run to set against this one, so the pattern of the opposed spins is in doubt.", "The electrons with a U may settle in several states, and this is the lowest that a search found in this cell."]}}